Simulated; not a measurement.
{"formula": "CdNiF5", "space_group": "C2/c", "property": "band gap", "method": {"name": "HSE06, without phonons or spin–orbit coupling", "program": "dft", "known_error": "In our tests on 44 magnetic insulators of 3d metals, HSE06 missed the measured gap, mostly an edge of absorption, by 0.7 eV on average, and was usually too wide."}, "notes": ["Whether the gap is direct is judged in the zone of the magnetic cell, which is twice as large as the crystal's primitive cell and folds its bands.", "Excitations within a partly filled d shell can absorb light far below this gap.", "The remaining notes are on the crystal's structure and ground state.", "r²SCAN+U can choose the wrong magnetic order, or give one to a crystal that really has none."], "structure": {"cell": {"a": 8.814, "b": 6.155, "c": 7.639, "beta": 116.45}, "sites": [["Cd", "4e", 0, 0.4513, 0.25], ["Ni", "4a", 0, 0, 0], ["F", "4e", 0, 0.0837, 0.25], ["F", "8f", 0.0243, 0.2947, 0.9748], ["F", "8f", 0.2245, 0.0344, 0.6228]], "relaxed_in": "r²SCAN+U (U = 2.4 eV on Ni)", "starting_structure": "a guess, made by putting other elements into another crystal's structure, and relaxing or resizing it with learned potentials"}, "values": {"band_gap_eV": 2.99, "gap_type": "indirect", "least_direct_gap_eV": 3.23, "sizes_of_the_largest_moments_within_atomic_spheres_μB": {"Ni": 0.86}}, "ground_state": {"method": "r²SCAN+U", "program": "dft", "energy_above_hull_meV_per_atom": 13, "band_gap_eV": 1.25, "magnetic_order": "antiferromagnetic"}, "run_times": {"this_property": ["HSE06 single point with band energies (28 atoms, 24 k-points, bands at 5 k-points, spin-polarised): 2.1 min on 16 vCPUs (Intel Xeon)."]}}